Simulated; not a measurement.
{"formula": "K2MnF6", "space_group": "P6_3mc", "property": "effective masses", "method": {"name": "r²SCAN+U without spin–orbit coupling or phonons, as the bare bands' conductivity masses, averaged over each edge's carriers at 300 K", "program": "The DFT code and BoltzTraP2 26.3.1"}, "notes": ["A carrier's mass is the harmonic mean over directions.", "The distance to the next band is the least at one k-point, among the states within 0.1 eV of the edge.", "A density-of-states mass is that of one band with both spins which would hold as many carriers.", "The moments are held in their order, which a real crystal may have lost at 300 K. Another order, even of nearly the same energy, can halve or double a heavy mass.", "Values are capped at 50 mₑ. A heavier mass is only rough, and the interpolation's noise can make it far too light.", "These masses can depend strongly on the U, and with the same U two codes differed by a quarter in one of our tests. Real carriers in such a crystal may hop as small polarons, which are left out.", "The remaining notes are on the crystal's structure and ground state.", "In our tests on five chlorides and bromides, the gap in r²SCAN with a U was up to 1.5 eV too narrow. We have tested no fluoride, whose gap may be several eV too narrow.", "r²SCAN+U can choose the wrong magnetic order, or give one to a crystal that really has none."], "caution": "Some of these results are doubtful; see the notes after them.", "values": {"electron_mass_mₑ": 9.2, "electron_masses_by_direction_mₑ": {"in the ab plane": 6.2, "along c": "over 50"}, "electron_density_of_states_mass_mₑ": 14, "effective_density_of_conduction_states_at_300_K_per_cm3": 1.2e+21, "conduction_bottom_at": "M", "distance_to_the_next_conduction_band_of_its_spin_eV": 0.0, "distance_to_the_conduction_bottom_of_the_other_spin_eV": 0.66, "hole_mass_mₑ": 19, "hole_masses_by_direction_mₑ": {"in the ab plane": 16, "along c": 32}, "hole_density_of_states_mass_mₑ": 22, "effective_density_of_valence_states_at_300_K_per_cm3": 2.5e+21, "valence_top_at": "M", "distance_to_the_next_valence_band_of_its_spin_eV": 0.0, "distance_to_the_valence_top_of_the_other_spin_eV": 0.22}, "structure": {"cell": {"a": 5.679, "c": 9.236}, "sites": [["K", "2a", 0, 0, 0], ["K", "2b", "1/3", "2/3", 0.2271], ["Mn", "2b", "1/3", "2/3", 0.8443], ["F", "6c", 0.1794, 0.8206, 0.7362], ["F", "6c", 0.4825, 0.5175, 0.9592]], "relaxed_in": "r²SCAN+U (U = 1.7 eV on Mn)", "starting_structure": "a calculated one from the Materials Project"}, "ground_state": {"method": "r²SCAN+U", "program": "dft", "energy_above_hull_meV_per_atom": 0, "magnetic_order": "ferromagnetic", "kind_of_order_is_decided_in_this_method": false}, "notes_on_the_results": {"notes": ["Electrons, whose edge lies at M: 6.22 mₑ in the ab plane and 210 along c, with a harmonic mean of 9.18. Their density-of-states mass, that of one band with both spins which would hold as many carriers as all their valleys do, is 13.5 mₑ. At the edge's own wavevector, the next band of its spin lies 0.01 eV higher. Among the states within 0.1 eV of the edge, that vertical distance falls to zero. The other spin's edge lies about 0.66 eV higher.", "The remaining notes are on the crystal's structure and ground state.", "The magnetic order is undecided, since the lowest states are too close to rank with confidence.", "The gap depends on the order: in r²SCAN+U and on the same k-points, another state, with opposed spins and no net moment, has a gap that is 0.07 eV wider."], "on_the_method": {"known_error": "We have no test on magnets or on bands as narrow as its electrons' and holes', whose masses depend strongly on the functional and the U, and whose real carriers often hop as small polarons."}}, "run_times": {"this_property": ["r²SCAN+U single point with band energies, 4 runs (18 atoms, 192 k-points, spin-polarised): from 30 s (bands at 30 k-points) to 97 s (bands at 320 k-points) on 16 vCPUs (AMD EPYC), summing to 4.2 min.", "BoltzTraP2, band interpolation and Boltzmann transport (18 atoms, 22 bands, 87 irreducible k-points): 10 s on 4 vCPUs (AMD EPYC).", "Together these used 68 vCPU-minutes."]}}